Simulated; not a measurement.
{"formula": "ZnS", "space_group": "P3m1", "property": "electric field gradients and quadrupole couplings", "method": {"name": "r²SCAN", "program": "dft", "known_error": "In our tests on 74 crystals, 83 quadrupole couplings of various elements lay typically 10% from the measured ones, and within 25% four times in five, though small ones can be far off."}, "notes": ["The gradients are for atoms at rest. Vzz is the tensor's principal value of largest size. A coupling is the size of eQVzz/h, for the isotope's tabulated quadrupole moment Q (Stone, IAEA, INDC(NDS)-0833, 2021). A site's number counts its element's sites in the structure's order.", "The remaining notes are on the crystal's structure and ground state.", "The gap in r²SCAN is typically 20 to 30% too narrow, by our tests."], "structure": {"cell": {"a": 3.811, "c": 68.475}, "sites": [["Zn", "1a", 0, 0, 0], ["Zn", "1a", 0, 0, 0.091], ["Zn", "1a", 0, 0, 0.2273], ["Zn", "1a", 0, 0, 0.3183], ["Zn", "1a", 0, 0, 0.4546], ["Zn", "1a", 0, 0, 0.591], ["Zn", "1a", 0, 0, 0.7273], ["Zn", "1a", 0, 0, 0.8637], ["Zn", "1b", "1/3", "2/3", 0.0455], ["Zn", "1b", "1/3", "2/3", 0.1819], ["Zn", "1b", "1/3", "2/3", 0.3637], ["Zn", "1b", "1/3", "2/3", 0.5001], ["Zn", "1b", "1/3", "2/3", 0.6364], ["Zn", "1b", "1/3", "2/3", 0.7728], ["Zn", "1b", "1/3", "2/3", 0.9091], ["Zn", "1c", "2/3", "1/3", 0.1364], ["Zn", "1c", "2/3", "1/3", 0.2728], ["Zn", "1c", "2/3", "1/3", 0.4092], ["Zn", "1c", "2/3", "1/3", 0.5455], ["Zn", "1c", "2/3", "1/3", 0.6819], ["Zn", "1c", "2/3", "1/3", 0.8182], ["Zn", "1c", "2/3", "1/3", 0.9546], ["S", "1a", 0, 0, 0.0341], ["S", "1a", 0, 0, 0.1251], ["S", "1a", 0, 0, 0.2614], ["S", "1a", 0, 0, 0.3524], ["S", "1a", 0, 0, 0.4887], ["S", "1a", 0, 0, 0.6251], ["S", "1a", 0, 0, 0.7614], ["S", "1a", 0, 0, 0.8978], ["S", "1b", "1/3", "2/3", 0.0796], ["S", "1b", "1/3", "2/3", 0.2159], ["S", "1b", "1/3", "2/3", 0.3978], ["S", "1b", "1/3", "2/3", 0.5342], ["S", "1b", "1/3", "2/3", 0.6705], ["S", "1b", "1/3", "2/3", 0.8069], ["S", "1b", "1/3", "2/3", 0.9432], ["S", "1c", "2/3", "1/3", 0.1705], ["S", "1c", "2/3", "1/3", 0.3069], ["S", "1c", "2/3", "1/3", 0.4433], ["S", "1c", "2/3", "1/3", 0.5796], ["S", "1c", "2/3", "1/3", 0.716], ["S", "1c", "2/3", "1/3", 0.8523], ["S", "1c", "2/3", "1/3", 0.9886]], "relaxed_in": "r²SCAN", "starting_structure": "a calculated one from the Materials Project"}, "values": {"sites": {"Zn1": {"Vzz_1e21_V_per_m2": 0.012, "asymmetry": 0.0, "Vzz_axis": "along c (towards a neighbouring S)", "isotope": "67Zn", "quadrupole_coupling_size_MHz": 0.036, "highest_NQR_line_MHz": 0.011}, "Zn2": {"Vzz_1e21_V_per_m2": 0.027, "asymmetry": 0.0, "Vzz_axis": "along c (towards a neighbouring S)", "isotope": "67Zn", "quadrupole_coupling_size_MHz": 0.078, "highest_NQR_line_MHz": 0.023}, "Zn3": {"Vzz_1e21_V_per_m2": 0.016, "asymmetry": 0.0, "Vzz_axis": "along c (towards a neighbouring S)", "isotope": "67Zn", "quadrupole_coupling_size_MHz": 0.048, "highest_NQR_line_MHz": 0.014}, "Zn4": {"Vzz_1e21_V_per_m2": 0.037, "asymmetry": 0.0, "Vzz_axis": "along c (towards a neighbouring S)", "isotope": "67Zn", "quadrupole_coupling_size_MHz": 0.11, "highest_NQR_line_MHz": 0.033}, "Zn5": {"Vzz_1e21_V_per_m2": 0.0}, "Zn6": {"Vzz_1e21_V_per_m2": 0.0}, "Zn7": {"Vzz_1e21_V_per_m2": 0.005, "asymmetry": 0.0, "Vzz_axis": "along c (towards a neighbouring S)", "isotope": "67Zn", "quadrupole_coupling_size_MHz": 0.015, "highest_NQR_line_MHz": 0.005}, "Zn8": {"Vzz_1e21_V_per_m2": 0.0}, "Zn9": {"Vzz_1e21_V_per_m2": -0.097, "asymmetry": 0.0, "Vzz_axis": "along c (towards a neighbouring S)", "isotope": "67Zn", "quadrupole_coupling_size_MHz": 0.285, "highest_NQR_line_MHz": 0.085}, "Zn10": {"Vzz_1e21_V_per_m2": 0.0}, "Zn11": {"Vzz_1e21_V_per_m2": 0.007, "asymmetry": 0.0, "Vzz_axis": "along c (towards a neighbouring S)", "isotope": "67Zn", "quadrupole_coupling_size_MHz": 0.021, "highest_NQR_line_MHz": 0.006}, "Zn12": {"Vzz_1e21_V_per_m2": 0.0}, "Zn13": {"Vzz_1e21_V_per_m2": 0.0}, "Zn14": {"Vzz_1e21_V_per_m2": 0.006, "asymmetry": 0.0, "Vzz_axis": "along c (towards a neighbouring S)", "isotope": "67Zn", "quadrupole_coupling_size_MHz": 0.016, "highest_NQR_line_MHz": 0.005}, "Zn15": {"Vzz_1e21_V_per_m2": 0.0}, "Zn16": {"Vzz_1e21_V_per_m2": 0.0}, "Zn17": {"Vzz_1e21_V_per_m2": -0.09, "asymmetry": 0.0, "Vzz_axis": "along c (towards a neighbouring S)", "isotope": "67Zn", "quadrupole_coupling_size_MHz": 0.266, "highest_NQR_line_MHz": 0.08}, "Zn18": {"Vzz_1e21_V_per_m2": 0.007, "asymmetry": 0.0, "Vzz_axis": "along c (towards a neighbouring S)", "isotope": "67Zn", "quadrupole_coupling_size_MHz": 0.021, "highest_NQR_line_MHz": 0.006}, "Zn19": {"Vzz_1e21_V_per_m2": 0.0}, "Zn20": {"Vzz_1e21_V_per_m2": 0.005, "asymmetry": 0.0, "Vzz_axis": "along c (towards a neighbouring S)", "isotope": "67Zn", "quadrupole_coupling_size_MHz": 0.016, "highest_NQR_line_MHz": 0.005}, "Zn21": {"Vzz_1e21_V_per_m2": 0.0}, "Zn22": {"Vzz_1e21_V_per_m2": -0.005, "asymmetry": 0.0, "Vzz_axis": "along c (towards a neighbouring S)", "isotope": "67Zn", "quadrupole_coupling_size_MHz": 0.015, "highest_NQR_line_MHz": 0.005}, "S1": {"Vzz_1e21_V_per_m2": 0.071, "asymmetry": 0.0, "isotope": "33S", "quadrupole_coupling_size_MHz": 0.119, "highest_NQR_line_MHz": 0.059}, "S2": {"Vzz_1e21_V_per_m2": 0.0}, "S3": {"Vzz_1e21_V_per_m2": 0.072, "asymmetry": 0.0, "isotope": "33S", "quadrupole_coupling_size_MHz": 0.121, "highest_NQR_line_MHz": 0.06}, "S4": {"Vzz_1e21_V_per_m2": 0.009, "asymmetry": 0.0, "isotope": "33S", "quadrupole_coupling_size_MHz": 0.015, "highest_NQR_line_MHz": 0.007}, "S5": {"Vzz_1e21_V_per_m2": 0.0}, "S6": {"Vzz_1e21_V_per_m2": 0.0}, "S7": {"Vzz_1e21_V_per_m2": 0.006, "asymmetry": 0.0, "isotope": "33S", "quadrupole_coupling_size_MHz": 0.01, "highest_NQR_line_MHz": 0.005}, "S8": {"Vzz_1e21_V_per_m2": 0.0}, "S9": {"Vzz_1e21_V_per_m2": 0.189, "asymmetry": 0.0, "isotope": "33S", "quadrupole_coupling_size_MHz": 0.318, "highest_NQR_line_MHz": 0.159}, "S10": {"Vzz_1e21_V_per_m2": 0.0}, "S11": {"Vzz_1e21_V_per_m2": 0.0}, "S12": {"Vzz_1e21_V_per_m2": 0.0}, "S13": {"Vzz_1e21_V_per_m2": 0.0}, "S14": {"Vzz_1e21_V_per_m2": 0.007, "asymmetry": 0.0, "isotope": "33S", "quadrupole_coupling_size_MHz": 0.012, "highest_NQR_line_MHz": 0.006}, "S15": {"Vzz_1e21_V_per_m2": 0.0}, "S16": {"Vzz_1e21_V_per_m2": 0.0}, "S17": {"Vzz_1e21_V_per_m2": 0.193, "asymmetry": 0.0, "isotope": "33S", "quadrupole_coupling_size_MHz": 0.323, "highest_NQR_line_MHz": 0.162}, "S18": {"Vzz_1e21_V_per_m2": 0.0}, "S19": {"Vzz_1e21_V_per_m2": 0.0}, "S20": {"Vzz_1e21_V_per_m2": 0.0}, "S21": {"Vzz_1e21_V_per_m2": 0.005, "asymmetry": 0.0, "isotope": "33S", "quadrupole_coupling_size_MHz": 0.0087, "highest_NQR_line_MHz": 0.0043}, "S22": {"Vzz_1e21_V_per_m2": 0.0}}}, "ground_state": {"method": "r²SCAN", "program": "dft", "energy_above_hull_meV_per_atom": 0, "magnetic_order": "none"}, "notes_on_the_results": {"notes": ["At Zn5, Zn6, Zn8, Zn10, Zn12, Zn13, Zn15, Zn16, Zn19, Zn21, S2, S5, S6, S8, S10, S11, S12, S13, S15, S16, S18, S19, S20 and S22, Vzz is under 0.005 in size, and is counted as zero."]}, "run_times": {"this_property": ["r²SCAN single point with electric field gradients (44 atoms, 100 k-points): 20 s on 16 vCPUs (AMD EPYC)."]}}